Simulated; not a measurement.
{"formula": "Cd2Si2As3P", "space_group": "C2", "property": "elastic stiffness", "method": {"name": "r²SCAN, from the stresses under strains of about 1% with the atoms relaxed, at 0 K", "program": "dft", "known_error": "In our tests of r²SCAN on semiconductors and insulators without moments, the bulk modulus was typically 6% from the measured one (167 crystals), and the shear modulus 4%, mostly too high (57)."}, "notes": ["The constants are the independent ones, in Voigt's notation, with x along a and y in the plane of a and b.", "The first three moduli are a polycrystal's, as Hill's means of Reuss's and Voigt's bounds, and they give the sound speeds and the Debye temperature. The hydrostatic bulk modulus is a single crystal's, in the limit of zero pressure. The minimum conductivity is Cahill's estimate of what vibrations alone would carry in the same solid fully disordered, at high temperature, and isn't the crystal's.", "An elastically stable crystal can still have unstable vibrations.", "The remaining notes are on the crystal's structure and ground state.", "The gap in r²SCAN is typically 20 to 30% too narrow, by our tests."], "structure": {"cell": {"a": 12.241, "b": 5.881, "c": 5.842, "beta": 117.92}, "sites": [["Cd", "4c", 0.1211, 0, 0.8629], ["Si", "4c", 0.123, 0.5133, 0.3782], ["As", "2a", 0, 0.3008, 0], ["As", "4c", 0.2497, 0.7608, 0.2889], ["P", "2b", 0, 0.7117, 0.5]], "relaxed_in": "r²SCAN", "starting_structure": "a calculated one from the Open Quantum Materials Database"}, "values": {"bulk_modulus_GPa": 71.8, "shear_modulus_GPa": 36.5, "young_modulus_GPa": 93.5, "poisson_ratio": 0.28, "elastically_stable": true, "elastic_constants_GPa": {"C11": 117, "C12": 56.0, "C13": 38.3, "C22": 111, "C23": 53.1, "C33": 124, "C44": 46.0, "C55": 30.4, "C66": 50.0, "C15": -16.4, "C25": 2.8, "C35": 9.2, "C46": 1.4}, "density_g_per_cm3": 4.8, "hydrostatic_bulk_modulus_GPa": 71.7, "bulk_modulus_bounds_GPa": [71.7, 71.9], "shear_modulus_bounds_GPa": [34.0, 38.9], "universal_anisotropy_index": 0.73, "bulk_over_shear_modulus": 1.97, "young_moduli_along_x_y_z_GPa": [75.6, 71.5, 93.6], "linear_compressibilities_along_x_y_z_per_TPa": [5.18, 4.2, 4.58], "longitudinal_sound_speed_km_per_s": 5.01, "transverse_sound_speed_km_per_s": 2.76, "mean_sound_speed_km_per_s": 3.07, "debye_temperature_K": 321, "minimum_lattice_thermal_conductivity_W_per_m_K": 0.72}, "ground_state": {"method": "r²SCAN", "program": "dft", "energy_above_hull_meV_per_atom": 3, "magnetic_order": "none"}, "run_times": {"this_property": ["r²SCAN relaxation in a fixed cell for the elastic constants, 9 runs (8 atoms, 120 k-points): from 13 s (4 steps) to 56 s (5 steps) on 16 vCPUs (AMD EPYC), summing to 3.7 min."]}}